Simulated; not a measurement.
{"material": "amorphous GaTaO₄ on GaN", "family": "amorphous insulators on GaN and silicon carbide", "design": {"channel": "GaN", "host": "Ta", "guest": "Ga", "share": 0.5, "nitrogen": 0}, "what": "one cell of amorphous GaTaO₄", "formula": "Ga18Ta18O72", "method": "Quenched from the melt with the learned potential PET-MAD, which also gave the vibrations, and relaxed with its cell in r²SCAN (our DFT code). The gap with vibrations is from one snapshot, so its difference from the gap at rest is noisy. A gap is at Γ. It passes over one filled level for every 20 anions, and up to as many empty ones that are spread over fewer than ten atoms. The optical permittivity is from r²SCAN in VASP.", "check_against_measurements": {"summary": "Barriers for holes were compared with 18 photoemission values from three groups, mostly of simple oxides on GaN. A change of insulator within one group's values was 0.63 eV off, against 1.03 eV for predicting no change, but among the metal oxides alone it was hardly better than predicting no change. Barriers for electrons failed the same check (1.6 eV off, no better than no change), and oxynitrides, the interface's own dipole and the other properties are unchecked.", "properties": {"barrier for holes": {"bar": "missed, with an error in a change of 0.63 eV, where 0.5 was allowed and predicting no change gives 1.03", "least_change_taken_as_resolved": "0.65 eV"}}, "failed": {"barrier for electrons": "an error in a change of 1.63 eV, against a bar of 0.50 and 1.60 for predicting no change"}}, "known_limit": "Against 12 measured cases on GaN and SiC, ten of this method's conduction edges were within about 0.8 eV, as often high as low. MgO's was about 3 eV too low, and that of an oxide of Al and Ti 1.5 eV too high. So a change in the barrier for electrons between insulators was no better than predicting none.", "caveats": ["By our own rule, a cell is partly crystallised if its cations' strongest Bragg peak is over half a perfect crystal's. Glassy ones have 0.15 to 0.4 of it, and some lie between.", "The hybrid's gaps of these glasses can miss those of real films by about 2 eV either way. Silica's is 9.9 eV against a measured 8.9 (Afanas'ev and Stesmans, 2000), and MgO's barriers on GaN are 2.3 eV for holes and 0.1 for electrons, against a measured 1.2 and 2.8 (Supardan and colleagues, 2019)."], "quench_ps": 15.0, "partly_crystallised": false, "density_g_cm3": 6.085, "optical_permittivity_zz": 3.637, "gap_ev": {"r2scan": 4.053, "hse06": 5.202, "dielectric_dependent_pbe0": 6.208, "dielectric_dependent_pbe0_with_vibrations": 5.981}, "cations": {"Ga": {"anions_around": 4.111, "median_bond_angstrom": 1.848}, "Ta": {"anions_around": 5.611, "median_bond_angstrom": 1.95}}, "largest_force_left_ev_angstrom": 0.051, "structure_from_learned_potential": {"lattice_angstrom": [[11.587, 0.0, 0.0], [0.0, 11.587, 0.0], [0.0, 0.0, 11.587]], "sites_fractional": [["Ga", 0.6963, 0.4559, 0.8352], ["O", 0.3778, 0.4967, 0.8525], ["O", 0.392, 0.5234, 0.0882], ["Ga", 0.6365, 0.6886, 0.2177], ["O", 0.9043, 0.8946, 0.4529], ["O", 0.8841, 0.481, 0.3409], ["O", 0.5844, 0.1107, 0.3006], ["Ta", 0.3278, 0.388, 0.1548], ["O", 0.2786, 0.0916, 0.6224], ["O", 0.3009, 0.6872, 0.3952], ["O", 0.9751, 0.4345, 0.5235], ["O", 0.8114, 0.7852, 0.6728], ["O", 0.4113, 0.3081, 0.0105], ["O", 0.7415, 0.1242, 0.8487], ["Ta", 0.3243, 0.5309, 0.4345], ["Ga", 0.9269, 0.337, 0.4059], ["Ta", 0.1963, 0.7914, 0.324], ["O", 0.7737, 0.2981, 0.2257], ["Ga", 0.6369, 0.8498, 0.036], ["Ta", 0.4241, 0.0423, 0.5734], ["O", 0.4355, 0.3135, 0.2406], ["Ga", 0.6141, 0.0272, 0.8317], ["Ta", 0.8702, 0.2129, 0.8546], ["O", 0.2636, 0.1598, 0.3218], ["O", 0.7495, 0.0145, 0.5891], ["O", 0.3269, 0.691, 0.9414], ["O", 0.9132, 0.4546, 0.0949], ["Ta", 0.1156, 0.1151, 0.3071], ["O", 0.214, 0.1109, 0.9757], ["O", 0.896, 0.624, 0.9209], ["O", 0.0414, 0.323, 0.9086], ["O", 0.3902, 0.1064, 0.1494], ["Ga", 0.712, 0.1926, 0.3284], ["Ga", 0.4333, 0.3504, 0.834], ["O", 0.3165, 0.882, 0.258], ["Ta", 0.9748, 0.4819, 0.9519], ["O", 0.5241, 0.6994, 0.3251], ["O", 0.8221, 0.3743, 0.8827], ["O", 0.0517, 0.108, 0.1496], ["Ta", 0.9067, 0.676, 0.7602], ["Ga", 0.4022, 0.945, 0.1478], ["O", 0.5134, 0.6563, 0.7989], ["Ga", 0.8887, 0.1848, 0.1826], ["Ta", 0.9372, 0.6084, 0.4472], ["Ta", 0.0462, 0.9529, 0.503], ["Ta", 0.7645, 0.8619, 0.5358], ["O", 0.9985, 0.0971, 0.8764], ["Ga", 0.7723, 0.1721, 0.5901], ["O", 0.0649, 0.1131, 0.4638], ["O", 0.7273, 0.8176, 0.1702], ["Ta", 0.4808, 0.596, 0.9689], ["Ta", 0.3449, 0.6283, 0.7407], ["Ga", 0.0323, 0.9587, 0.8012], ["O", 0.4482, 0.1579, 0.4685], ["Ta", 0.5352, 0.3766, 0.5864], ["O", 0.1903, 0.3046, 0.1026], ["O", 0.6045, 0.4981, 0.9571], ["O", 0.9877, 0.8043, 0.8083], ["O", 0.5583, 0.9433, 0.1424], ["O", 0.4236, 0.9057, 0.4913], ["O", 0.5204, 0.1077, 0.9303], ["O", 0.3713, 0.9429, 0.9884], ["O", 0.1649, 0.8469, 0.4944], ["O", 0.1947, 0.4885, 0.5128], ["O", 0.528, 0.0397, 0.6966], ["O", 0.1393, 0.3209, 0.6805], ["O", 0.6547, 0.889, 0.89], ["O", 0.9851, 0.6367, 0.6071], ["O", 0.1937, 0.5713, 0.7234], ["O", 0.1188, 0.5407, 0.9931], ["Ta", 0.0884, 0.2011, 0.0133], ["O", 0.0011, 0.2501, 0.295], ["O", 0.3905, 0.5977, 0.592], ["O", 0.1027, 0.9509, 0.3161], ["O", 0.8765, 0.228, 0.6928], ["O", 0.9059, 0.2095, 0.0308], ["O", 0.3229, 0.7893, 0.7431], ["O", 0.615, 0.5135, 0.5919], ["O", 0.0459, 0.6912, 0.3699], ["O", 0.637, 0.256, 0.5662], ["O", 0.1893, 0.9653, 0.8056], ["O", 0.1472, 0.8116, 0.9744], ["O", 0.6611, 0.8931, 0.3985], ["O", 0.2742, 0.4715, 0.2867], ["O", 0.7998, 0.0696, 0.2523], ["O", 0.6786, 0.5445, 0.1968], ["Ga", 0.6778, 0.9607, 0.2527], ["Ga", 0.1891, 0.6715, 0.0379], ["O", 0.9817, 0.5049, 0.7707], ["O", 0.1789, 0.707, 0.1886], ["O", 0.3897, 0.3381, 0.6597], ["O", 0.8073, 0.6949, 0.4547], ["Ga", 0.5284, 0.8003, 0.4393], ["O", 0.4501, 0.4237, 0.4505], ["Ga", 0.8003, 0.4563, 0.2032], ["Ga", 0.622, 0.6494, 0.6765], ["Ta", 0.2716, 0.8599, 0.8875], ["Ga", 0.268, 0.2329, 0.6882], ["O", 0.5791, 0.3673, 0.7671], ["O", 0.336, 0.2215, 0.8315], ["O", 0.8181, 0.2258, 0.4453], ["O", 0.0017, 0.9824, 0.6508], ["Ga", 0.4309, 0.1687, 0.3054], ["O", 0.7473, 0.5904, 0.7586], ["O", 0.612, 0.7722, 0.5765], ["Ta", 0.0873, 0.467, 0.6481], ["Ta", 0.3801, 0.1483, 0.9863], ["O", 0.5505, 0.7142, 0.0601]]}, "structure_after_r2scan": {"lattice_angstrom": [[11.582, -0.233, -0.233], [-0.233, 11.271, -0.072], [-0.233, -0.072, 11.849]], "sites_fractional": [["Ga", 0.6882, 0.4535, 0.8343], ["O", 0.3735, 0.4898, 0.8502], ["O", 0.3819, 0.533, 0.0945], ["Ga", 0.6323, 0.6796, 0.2071], ["O", 0.9209, 0.8998, 0.4645], ["O", 0.8921, 0.4815, 0.3352], ["O", 0.5742, 0.1167, 0.3181], ["Ta", 0.3184, 0.3937, 0.1629], ["O", 0.2676, 0.0755, 0.6093], ["O", 0.3098, 0.6912, 0.3973], ["O", 0.9662, 0.4318, 0.5247], ["O", 0.8157, 0.781, 0.669], ["O", 0.3907, 0.3138, 0.0235], ["O", 0.7378, 0.126, 0.8398], ["Ta", 0.3126, 0.5294, 0.4408], ["Ga", 0.9292, 0.3346, 0.4013], ["Ta", 0.205, 0.7963, 0.3262], ["O", 0.7742, 0.294, 0.2209], ["Ga", 0.6336, 0.8513, 0.0336], ["Ta", 0.4213, 0.0453, 0.5704], ["O", 0.4335, 0.3296, 0.247], ["Ga", 0.6009, 0.038, 0.8365], ["Ta", 0.8713, 0.2151, 0.8512], ["O", 0.2679, 0.1656, 0.3176], ["O", 0.7565, 0.0123, 0.5882], ["O", 0.3312, 0.6896, 0.9382], ["O", 0.9086, 0.4621, 0.0911], ["Ta", 0.1169, 0.1193, 0.3029], ["O", 0.2105, 0.1085, 0.9933], ["O", 0.8996, 0.6273, 0.9149], ["O", 0.0329, 0.3204, 0.9127], ["O", 0.3996, 0.115, 0.1523], ["Ga", 0.7113, 0.1892, 0.3233], ["Ga", 0.4239, 0.3428, 0.8161], ["O", 0.3248, 0.8922, 0.263], ["Ta", 0.9717, 0.4835, 0.9527], ["O", 0.5239, 0.707, 0.3074], ["O", 0.8169, 0.3755, 0.8816], ["O", 0.0419, 0.1009, 0.1498], ["Ta", 0.9094, 0.671, 0.7557], ["Ga", 0.414, 0.9524, 0.1565], ["O", 0.5156, 0.6509, 0.7939], ["Ga", 0.8856, 0.1822, 0.1776], ["Ta", 0.9456, 0.6077, 0.4479], ["Ta", 0.0679, 0.9656, 0.5091], ["Ta", 0.7762, 0.8589, 0.5327], ["O", 0.997, 0.0937, 0.8786], ["Ga", 0.7781, 0.1746, 0.5861], ["O", 0.0759, 0.1266, 0.4578], ["O", 0.734, 0.8071, 0.1604], ["Ta", 0.4724, 0.5818, 0.9703], ["Ta", 0.3488, 0.633, 0.7399], ["Ga", 0.0423, 0.9622, 0.8002], ["O", 0.4457, 0.1793, 0.4831], ["Ta", 0.5254, 0.3589, 0.5827], ["O", 0.1751, 0.3077, 0.1119], ["O", 0.5972, 0.4882, 0.9539], ["O", 0.9987, 0.8037, 0.8013], ["O", 0.5695, 0.9442, 0.1467], ["O", 0.4393, 0.9134, 0.4819], ["O", 0.5173, 0.1292, 0.9292], ["O", 0.38, 0.9456, 0.9968], ["O", 0.1834, 0.8585, 0.4927], ["O", 0.1817, 0.488, 0.5153], ["O", 0.5166, 0.0457, 0.6991], ["O", 0.132, 0.3108, 0.6804], ["O", 0.6378, 0.8958, 0.8923], ["O", 0.9893, 0.6347, 0.6091], ["O", 0.196, 0.5648, 0.7254], ["O", 0.1204, 0.54, 0.9959], ["Ta", 0.0811, 0.1951, 0.0177], ["O", 0.9994, 0.2507, 0.2913], ["O", 0.3826, 0.6029, 0.5932], ["O", 0.1066, 0.9524, 0.3167], ["O", 0.8827, 0.23, 0.6948], ["O", 0.8995, 0.2026, 0.0287], ["O", 0.3253, 0.7963, 0.7478], ["O", 0.5996, 0.5055, 0.5911], ["O", 0.0564, 0.6932, 0.3749], ["O", 0.6457, 0.2578, 0.5705], ["O", 0.2, 0.9748, 0.815], ["O", 0.1552, 0.8111, 0.9766], ["O", 0.6748, 0.8879, 0.3948], ["O", 0.2614, 0.4724, 0.2915], ["O", 0.7967, 0.0671, 0.2506], ["O", 0.6739, 0.5325, 0.197], ["Ga", 0.6959, 0.9385, 0.2504], ["Ga", 0.1988, 0.6724, 0.0438], ["O", 0.981, 0.5011, 0.7717], ["O", 0.1837, 0.7096, 0.1911], ["O", 0.3786, 0.3224, 0.6569], ["O", 0.8166, 0.6927, 0.4504], ["Ga", 0.5336, 0.799, 0.4303], ["O", 0.4315, 0.4201, 0.4554], ["Ga", 0.8024, 0.4561, 0.1996], ["Ga", 0.6187, 0.6467, 0.6721], ["Ta", 0.2776, 0.8617, 0.8926], ["Ga", 0.2529, 0.2135, 0.689], ["O", 0.5709, 0.3588, 0.7611], ["O", 0.3227, 0.2134, 0.8331], ["O", 0.8181, 0.2231, 0.4422], ["O", 0.0261, 0.9966, 0.6526], ["Ga", 0.4326, 0.1832, 0.3131], ["O", 0.7442, 0.5868, 0.7557], ["O", 0.617, 0.7654, 0.5658], ["Ta", 0.0824, 0.4609, 0.6517], ["Ta", 0.3771, 0.1526, 0.993], ["O", 0.5513, 0.7085, 0.0539]]}, "run_times": ["r²SCAN and HSE06 on the channel's crystal in our DFT code (4 atoms): 11 s on 16 vCPUs (Intel Xeon).", "melt, quench and vibrations of the glass with PET-MAD, 6 runs (108 atoms): 844 to 2,031 s each on 4 vCPUs (AMD EPYC, Intel Xeon).", "r²SCAN relaxation of the glass in our DFT code, 6 runs (108 atoms): 240 to 804 s each on 16 vCPUs (Intel Xeon).", "levels of the glass in our DFT code, once with HSE06 and twice with dielectric-dependent PBE0, 6 runs (108 atoms): 446 to 953 s each on 16 vCPUs (Intel Xeon).", "melt and quench of the insulator on the channel with PET-MAD, 10 runs (291 atoms): 740 to 1,385 s each on 16 vCPUs (AMD EPYC, Intel Xeon).", "r²SCAN relaxation of the stack in our DFT code, 10 runs (381 atoms): 376 to 1,028 s each on 16 vCPUs (AMD EPYC, Intel Xeon)."]}